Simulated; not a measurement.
{"formula": "CsAu3Si", "space_group": "C2/m", "property": "orbital make-up of the electronic states", "method": {"name": "r²SCAN, with Löwdin's projections of the states", "program": "our DFT code", "known_error": "In our tests on 61 crystals, our DFT code and VASP agreed within 0.05 eV on a centre and 1 point on a share nine times in ten, but another choice of orbitals often changes a share by 10 to 60% of itself, and typically moves a centre by 0.1 eV, or by 0.3 for an early metal's d and 0.7 for a metal's p."}, "notes": ["Our DFT code projects the states on free atoms' orbitals, made orthogonal by Löwdin's method, and our own script averages over energy, so counts and shares are approximate.", "A shell's centre is the mean energy of the middle 80% of its filled states, over all its element's atoms, and its marks are the means around their 10% and 90% points. Its count includes its share of the bonds, so a formally empty shell has one too.", "Energies are from the Fermi level, and states are counted down to −12 eV, or −17 for Cs 5p and Si 3p. A shell may have gaps between its marks, so its centre is a mean and needn't be a level. Weight in a distant band can pull a mark far out, and the centre too.", "Densities of states are of both spins, and are converged to about 5%, except beside narrow peaks and in dips. Those at the Fermi level are averaged over about 0.1 eV, so beside a steep edge they take in its tail.", "The empty d shell of Cs isn't projected on, though those of Ca, Sr and Ba are. So the other atoms' figures take in part of that weight, and can read up to about a fifth higher than they would beside one of those three.", "These states are calculated without spin–orbit coupling, which would split Au 5d and Cs 5p."], "caution": "Some of these results are doubtful; see the notes after them.", "structure": {"cell": {"a": 11.372, "b": 7.405, "c": 7.539, "beta": 122.66}, "sites": [["Cs", "4i", 0.3278, 0, 0.4958], ["Au", "2a", 0, 0, 0], ["Au", "2c", 0, 0, 0.5], ["Au", "8j", 0.1279, 0.3145, 0.0032], ["Si", "4i", 0.1611, 0, 0.8757]], "relaxed_in": "r²SCAN", "starting_structure": "a calculated one from the Open Quantum Materials Database"}, "values": {"filled_shells": {"Cs 5p": {"electrons_per_atom": 6.0, "centre_eV": -10.13, "lower_mark_eV": -10.6, "upper_mark_eV": -9.7}, "Au 5d": {"electrons_per_atom": 9.7, "centre_eV": -4.76, "lower_mark_eV": -6.6, "upper_mark_eV": -3.5}, "Si 3p": {"electrons_per_atom": 3.3, "centre_eV": -3.8, "lower_mark_eV": -7.2, "upper_mark_eV": -0.7}}, "states_at_the_fermi_level_per_eV_per_atom": 0.22, "mean_states_per_eV_per_atom_in_ranges_from_the_fermi_level": {"−1.5 to 0 eV": 0.26, "−0.3 to 0 eV": 0.27, "0 to 0.3 eV": 0.2, "0 to 1.5 eV": 0.29}, "shares_at_the_fermi_level_percent": {"Si 3p": 40, "Au 5d": 18, "the rest": 43}, "states_at_the_fermi_level_per_eV_per_atom_of_its_element": {"Au 5d": 0.066, "Si 3p": 0.45}}, "ground_state": {"method": "r²SCAN", "program": "our DFT code", "energy_above_hull_meV_per_atom": 2, "magnetic_order": "none"}, "notes_on_the_results": {"notes": ["Within 1.5 eV of the Fermi level the density of states, per eV and atom and averaged over about 0.1 eV, is highest (0.47) at the upper end of that range. Within 1.5 eV of the Fermi level it is lowest (0.13) at −0.75 eV.", "The rest of the states lies in shells that aren't named, such as most elements' outer s, or in no orbital, as between the atoms. At the Fermi level it is so large that the named shells are a poor description. Most metals' empty p shells aren't projected on, so their neighbours' counts and shares take in part of that weight."]}, "run_times": {"this_property": ["Our DFT code, r²SCAN single point with density of states (10 atoms, 7×7×7 k-mesh, 13×13×13 k-mesh for the density of states): 57 s on 16 vCPUs (AMD EPYC)."]}}